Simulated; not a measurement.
{"material": "P4₂/mnm IrO₂(100) on Pnma Ir₂Si(010)", "family": "joints between two conductors", "design": {"substrate": "Ir2Si", "film": "IrO2", "fit": 1}, "method": "One abrupt interface between two stoichiometric slabs in vacuum, at 0 K, with the film strained to the substrate. Indices are on the axes of each space group's standard setting. Each crystal was relaxed beforehand in r²SCAN+rVV10 in VASP. The learned potential PET-MAD ranked its faces and endings, and with D3 chose the arrangement, and but for magnetic metals and some other magnets set the film's thinning and inner displacements and each slab's far face, which DFT holds as they are. r²SCAN+rVV10 in our DFT code (PAW, 480 eV, dipole correction) relaxed up to 6 Å on each side of the interface, and the same atoms of each slab alone, for up to three pairs of endings. The values are those of the pair with the highest work of separation less the cost of its two cuts, which is the potential's less what the bare slabs gain in DFT.", "check_against_measurements": {"summary": "The works were compared with published values for 30 pairs. The 6 pairs of solid elements, whose values rest on estimated surface energies, were 0.27 J/m² off (root mean square), but the 24 of a metal on a carbide, nitride or boride, mostly measured as liquid drops and then raised by 28% (the median by which the solid metals' calculated surface energies exceed their liquids' measured surface tensions), were 1.3 J/m² too high on average, and their differences hardly beat predicting none (1.15 against 1.26 J/m²). The work functions of 41 faces, nearly all of elements, were 0.31 eV off, and 0.11 eV too low on average. Works between other compounds, and the distance, are unchecked. About a fifth of the library was added after this comparison: most of its magnets, ordered alloys and semimetals, every crystal of over 24 atoms, and those with Pr, Nd or a noble gas.", "properties": {"work of separation": {"bar": "missed, with an error in a change of 1.18 J/m², against a bar of 0.45 and 1.44 for predicting no change", "least_change_taken_as_resolved": "1.45 J/m²"}, "contact potential": {"bar": "missed, with an error in a change of 0.41 eV, against a bar of 0.30 and 0.82 for predicting no change", "least_change_taken_as_resolved": "0.45 eV"}}}, "warnings": ["Nothing tests how far the two crystals would react in time, or whether this interface could be grown. Other faces, endings or oxygen contents can give very different values."], "substrate": {"formula": "Ir2Si", "space_group": "Pnma", "lattice_lengths_A": [5.265, 3.976, 7.646], "face": "(010)", "cells_in_the_ending": 1, "outer_planes_before_relaxing": "Ir₄Si₂, Ir₄Si₂ at 2.0 Å", "on_the_relaxed_bare_face": "each element's outermost atom lies at a depth of 0.0 Å for Si and 0.1 Å for Ir", "bare_work_function_eV": 5.21}, "film": {"formula": "IrO2", "space_group": "P4_2/mnm", "lattice_lengths_A": [4.47, 4.47, 3.159], "face": "(100)", "cells_in_the_ending": 1, "outer_planes_before_relaxing": "O, Ir at 0.9 Å, O at 1.7 Å, O at 2.2 Å", "on_the_relaxed_bare_face": "each element's outermost atom lies at a depth of 0.0 Å for O and 0.9 Å for Ir", "note": "The lattice lengths are the unstrained crystal's, and the bare levels the strained film's.", "bare_work_function_eV": 6.1}, "fit": "3 cells of IrO₂(100) on 1 of Ir₂Si(010), with [01-1] along [100], in 40.3 Å² and 90 atoms; the film is strained by −1.2% and −3.8% in the plane and +3.4% along its normal", "values": {"work_of_separation_J_per_m2": 3.44, "shortest_distance_across_A": 1.68, "contact_potential_eV": 0.89}, "standard_errors": {}, "definitions": {"work_of_separation_J_per_m2": "The energy to part the interface into two relaxed slabs, with the film still strained.", "shortest_distance_across_A": "The shortest distance between an atom of the substrate and one of the film.", "contact_potential_eV": "The film's work function less the substrate's, on the bare faces that join."}, "search": ["the learned potential PET-MAD, with D3's dispersion, relaxed 32 placings, and has a work of separation of 3.23 J/m² for this one", "Ir₂Si ends, before relaxing and in one cell of its face, in Ir₄Si₂, Ir₄Si₂ at 2.0 Å", "IrO₂ ends, before relaxing and in one cell of its face, in O, Ir at 0.9 Å, O at 1.7 Å, O at 2.2 Å"], "other_endings": [], "bonding": "shortest distance across 1.68 Å (O–Si, the film's atom first); contacts within 1.17 times their covalent radii and 0.7 Å of both atoms' shortest: O–Si 5.0 per nm² at 1.68–1.69 Å, O–Ir 2.5 per nm² at 1.98 Å, Ir–Ir 7.5 per nm² at 2.55–2.74 Å", "structure": {"cell_A": [[5.265, 0.0, 0.0], [0.0, 7.646, 0.0], [0.0, 0.0, 38.4]], "symbols": "Ir Ir Ir Ir Si Si Ir Ir Ir Ir Si Si Ir Ir Ir Ir Si Si Ir Ir Ir Ir Si Si Ir Ir Ir Ir Si Si Ir Ir Ir Ir Si Si O Ir O O Ir O O Ir O O Ir O O Ir O O Ir O O Ir O O Ir O O Ir O O Ir O O Ir O O Ir O O Ir O O Ir O O Ir O O Ir O O Ir O O Ir O", "substrate_atoms": 36, "positions_from_the_learned_potential_A": [[2.72, 2.29, 6.83], [0.09, 1.53, 6.83], [3.47, 7.08, 6.8], [0.84, 4.39, 6.8], [3.66, 4.52, 6.72], [1.03, 6.94, 6.72], [2.51, 5.4, 8.75], [5.15, 6.07, 8.75], [1.76, 0.5, 8.77], [4.39, 3.32, 8.77], [1.53, 3.07, 8.72], [4.17, 0.75, 8.72], [2.75, 2.28, 10.71], [0.12, 1.55, 10.7], [3.49, 7.1, 10.73], [0.86, 4.37, 10.73], [3.7, 4.6, 10.73], [1.06, 6.87, 10.74], [2.51, 5.38, 12.72], [5.16, 6.09, 12.72], [1.73, 0.57, 12.72], [4.41, 3.27, 12.69], [1.55, 3.06, 12.68], [4.19, 0.79, 12.7], [2.74, 2.24, 14.61], [0.09, 1.61, 14.76], [3.51, 7.16, 14.63], [0.87, 4.3, 14.72], [3.73, 4.61, 14.7], [1.1, 6.89, 14.73], [2.46, 5.51, 16.56], [5.11, 6.05, 16.62], [1.84, 0.63, 16.63], [4.15, 3.3, 16.66], [1.7, 3.1, 16.68], [4.23, 0.74, 16.76], [0.61, 5.5, 31.68], [1.94, 6.46, 30.67], [1.84, 4.64, 29.82], [1.0, 7.17, 29.15], [4.61, 6.44, 28.35], [2.99, 5.69, 27.5], [0.36, 5.69, 26.86], [1.98, 6.44, 26.02], [1.84, 4.65, 25.18], [0.96, 7.19, 24.54], [4.61, 6.44, 23.7], [2.97, 5.69, 22.89], [0.34, 5.69, 22.2], [1.98, 6.43, 21.39], [1.9, 4.59, 20.63], [1.03, 7.15, 19.83], [4.63, 6.44, 19.05], [2.85, 5.78, 18.47], [2.37, 0.41, 31.68], [3.7, 1.36, 30.67], [3.6, 7.19, 29.82], [2.76, 2.07, 29.15], [1.1, 1.34, 28.35], [4.75, 0.59, 27.5], [2.12, 0.59, 26.86], [3.73, 1.35, 26.02], [3.59, 7.2, 25.18], [2.72, 2.1, 24.54], [1.1, 1.34, 23.7], [4.73, 0.6, 22.89], [2.1, 0.6, 22.2], [3.73, 1.34, 21.37], [3.67, 7.15, 20.67], [2.79, 2.04, 19.8], [1.15, 1.29, 19.01], [4.57, 0.71, 18.42], [4.12, 2.96, 31.68], [0.19, 3.91, 30.67], [0.09, 2.09, 29.82], [4.51, 4.62, 29.15], [2.86, 3.89, 28.35], [1.24, 3.14, 27.5], [3.87, 3.14, 26.86], [0.22, 3.9, 26.02], [0.08, 2.1, 25.18], [4.47, 4.65, 24.54], [2.85, 3.89, 23.7], [1.22, 3.14, 22.88], [3.85, 3.15, 22.19], [0.23, 3.88, 21.38], [0.15, 2.06, 20.62], [4.55, 4.61, 19.81], [2.89, 3.88, 19.01], [1.07, 3.19, 18.25]], "relaxed_positions_A": [[2.72, 2.29, 6.83], [0.09, 1.53, 6.83], [3.47, 7.08, 6.8], [0.84, 4.39, 6.8], [3.66, 4.52, 6.72], [1.03, 6.94, 6.72], [2.51, 5.4, 8.75], [5.15, 6.07, 8.75], [1.76, 0.5, 8.77], [4.39, 3.32, 8.77], [1.53, 3.07, 8.72], [4.17, 0.75, 8.72], [2.75, 2.28, 10.71], [0.12, 1.55, 10.7], [3.49, 7.1, 10.73], [0.86, 4.37, 10.73], [3.7, 4.6, 10.73], [1.06, 6.87, 10.74], [2.52, 5.36, 12.72], [5.17, 6.1, 12.72], [1.74, 0.59, 12.72], [4.4, 3.26, 12.69], [1.53, 3.06, 12.7], [4.18, 0.79, 12.72], [2.75, 2.27, 14.63], [0.06, 1.55, 14.76], [3.48, 7.08, 14.64], [0.86, 4.32, 14.73], [3.73, 4.6, 14.74], [1.08, 6.88, 14.74], [2.48, 5.52, 16.62], [5.1, 6.04, 16.61], [1.88, 0.62, 16.6], [4.18, 3.28, 16.71], [1.72, 3.1, 16.7], [4.25, 0.7, 16.83], [0.6, 5.5, 31.72], [1.93, 6.46, 30.7], [1.83, 4.64, 29.86], [0.99, 7.17, 29.18], [4.6, 6.44, 28.38], [2.98, 5.69, 27.53], [0.35, 5.69, 26.89], [1.97, 6.44, 26.05], [1.83, 4.65, 25.21], [0.95, 7.19, 24.57], [4.6, 6.44, 23.73], [2.97, 5.68, 22.91], [0.34, 5.67, 22.24], [1.98, 6.42, 21.41], [1.9, 4.58, 20.68], [1.05, 7.13, 19.85], [4.66, 6.41, 19.1], [2.84, 5.78, 18.55], [2.36, 0.41, 31.72], [3.68, 1.36, 30.7], [3.58, 7.19, 29.86], [2.75, 2.07, 29.18], [1.09, 1.34, 28.38], [4.74, 0.59, 27.53], [2.11, 0.59, 26.89], [3.72, 1.35, 26.05], [3.58, 7.2, 25.21], [2.7, 2.1, 24.57], [1.09, 1.34, 23.73], [4.73, 0.59, 22.9], [2.09, 0.59, 22.22], [3.73, 1.34, 21.39], [3.66, 7.14, 20.69], [2.8, 2.03, 19.83], [1.17, 1.26, 19.04], [4.59, 0.71, 18.48], [4.11, 2.95, 31.72], [0.17, 3.91, 30.7], [0.07, 2.09, 29.86], [4.5, 4.62, 29.18], [2.85, 3.89, 28.38], [1.23, 3.14, 27.53], [3.86, 3.14, 26.89], [0.21, 3.89, 26.05], [0.07, 2.1, 25.21], [4.46, 4.65, 24.57], [2.84, 3.89, 23.73], [1.22, 3.13, 22.91], [3.85, 3.14, 22.22], [0.23, 3.87, 21.41], [0.14, 2.06, 20.65], [4.58, 4.57, 19.84], [2.91, 3.87, 19.06], [1.09, 3.16, 18.26]], "largest_force_eV_per_A": 0.024}, "run_times": ["structure search with the learned potential PET-MAD and D3 (90 atoms): 148 s on 16 vCPUs (Intel Xeon).", "r²SCAN+rVV10 relaxation of a slab in our DFT code, 3 runs (36 to 90 atoms): 58 to 495 s each on 16 vCPUs (Intel Xeon).", "r²SCAN+rVV10 single point of a slab in our DFT code, 3 runs (36 to 90 atoms): 43 to 409 s each on 16 vCPUs (Intel Xeon)."]}